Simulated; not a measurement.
{"series": "added HBr (2 for each (1×1) cell), on bare (110) faces of the class: compound semiconductor", "what_changes": "the material, and with it the slab's cell and thickness", "about": "These values are gathered from the members' own records, and the series may have further members that aren't given here. A pair of members is compared in the methods that have both. The methods disagree on it if two put it in opposite orders, each by more than any stated margin, and it's otherwise too close to tell if one is within that margin. Signs are counted likewise. A percentage is null where the mean size is within the margin. Agreement between methods doesn't show that they're right.", "quantities": [{"quantity": "the mean energy of HBr(g) → HBr(surface, split or whole), in eV", "methods_and_checks": ["r²SCAN+rVV10, on the lowest structures that a search on learned potentials and DFT's relaxations found. A mean or a change counts from the starting surface. RPBE, rev-vdW-DF2 and HSE06 are single points on the r²SCAN+rVV10 structures and lattice, and of those only rev-vdW-DF2 has dispersion. The cell keeps the untreated lattice, so a modified layer can be strained. Energies have no zero-point, thermal or spin–orbit terms, and none is a barrier. Against measurements, r²SCAN+rVV10 overbound atoms on metals by a mean 12% of their bonds (28% for halogens), where RPBE erred by 5%, and its shifts of levels were off by 38%. Both missed our marks. No binding energy was checked on a semiconductor."], "members": [{"member": "bare GaAs(110), at 8.9 per nm²", "note": "Back bonds broken in the cell: 11. Added atoms that lie beneath a neighbour: 1. Atoms other than H, N, O, S and halogens that lie over 1.2 Å from the starting places that they best match: 3 As (up to 6.6 Å; 3 lifted by over 1.5 Å, and at most 3.8) and 3 Ga (up to 5.3 Å; 3 lifted by over 1.5 Å, and at most 4.7). Still whole: 0 of the 12 HBr. New bonds among the surface's own atoms: 4 As–Ga.", "r²SCAN+rVV10": -1.12, "RPBE": -0.56, "rev-vdW-DF2": -0.96, "HSE06": -0.86}, {"member": "bare InP(110), at 8.2 per nm²", "note": "Back bonds broken in the cell: 11. Added atoms that lie beneath a neighbour: 3. Atoms other than H, N, O, S and halogens that lie over 1.2 Å from the starting places that they best match: 3 In (up to 4.9 Å; 3 lifted by over 1.5 Å, and at most 4.4) and 3 P (up to 6.8 Å; 3 lifted by over 1.5 Å, and at most 3.8). Still whole: 0 of the 12 HBr. New bonds among the surface's own atoms: 4 In–P.", "r²SCAN+rVV10": -1.39, "RPBE": -0.85, "rev-vdW-DF2": -1.23, "HSE06": -1.12}], "agreement": {"margin": 0.03, "all methods": {"on_each_member's_sign": {"agree": 2, "disagree": 0}, "on_each_pair's_order": {"agree": 1, "disagree": 0}}, "RPBE against r²SCAN+rVV10": {"on_each_member's_sign": {"agree": 2, "disagree": 0}, "on_each_pair's_order": {"agree": 1, "disagree": 0}, "mean_difference": 0.55, "mean_absolute_difference_as_percent_of_the_mean_size": 43.8, "mean_absolute_difference_in_changes_between_members_as_percent_of_their_mean_size": 7.4}, "rev-vdW-DF2 against r²SCAN+rVV10": {"on_each_member's_sign": {"agree": 2, "disagree": 0}, "on_each_pair's_order": {"agree": 1, "disagree": 0}, "mean_difference": 0.16, "mean_absolute_difference_as_percent_of_the_mean_size": 12.7, "mean_absolute_difference_in_changes_between_members_as_percent_of_their_mean_size": 0.0}, "HSE06 against r²SCAN+rVV10": {"on_each_member's_sign": {"agree": 2, "disagree": 0}, "on_each_pair's_order": {"agree": 1, "disagree": 0}, "mean_difference": 0.265, "mean_absolute_difference_as_percent_of_the_mean_size": 21.1, "mean_absolute_difference_in_changes_between_members_as_percent_of_their_mean_size": 3.7}}}, {"quantity": "the rise of the vacuum level over the slab's inside, in eV", "methods_and_checks": ["r²SCAN+rVV10, on the lowest structures that a search on learned potentials and DFT's relaxations found. A mean or a change counts from the starting surface. RPBE, rev-vdW-DF2 and HSE06 are single points on the r²SCAN+rVV10 structures and lattice, and of those only rev-vdW-DF2 has dispersion. The cell keeps the untreated lattice, so a modified layer can be strained. Energies have no zero-point, thermal or spin–orbit terms, and none is a barrier. Against measurements, r²SCAN+rVV10 overbound atoms on metals by a mean 12% of their bonds (28% for halogens), where RPBE erred by 5%, and its shifts of levels were off by 38%. Both missed our marks. No binding energy was checked on a semiconductor. A rebuilt layer's shift of levels depends on the structure that its search ended in, which all the methods share. In 76 such layers a second search moved it by a mean 22% (0.24 eV) in r²SCAN+rVV10, and by up to 2 eV, with a change of sign. It moved 78 plain overlayers' shifts by a mean 4%, and seven of those by 0.05 to 0.5 eV."], "members": [{"member": "bare GaAs(110), at 8.9 per nm²", "r²SCAN+rVV10": 0.99, "RPBE": 1.07, "rev-vdW-DF2": 1.03, "HSE06": 1.08}, {"member": "bare InP(110), at 8.2 per nm²", "r²SCAN+rVV10": 0.28, "RPBE": 0.33, "rev-vdW-DF2": 0.32, "HSE06": 0.35}], "agreement": {"margin": 0.03, "all methods": {"on_each_member's_sign": {"agree": 2, "disagree": 0}, "on_each_pair's_order": {"agree": 1, "disagree": 0}}, "RPBE against r²SCAN+rVV10": {"on_each_member's_sign": {"agree": 2, "disagree": 0}, "on_each_pair's_order": {"agree": 1, "disagree": 0}, "mean_difference": 0.065, "mean_absolute_difference_as_percent_of_the_mean_size": 10.2, "mean_absolute_difference_in_changes_between_members_as_percent_of_their_mean_size": 4.2}, "rev-vdW-DF2 against r²SCAN+rVV10": {"on_each_member's_sign": {"agree": 2, "disagree": 0}, "on_each_pair's_order": {"agree": 1, "disagree": 0}, "mean_difference": 0.04, "mean_absolute_difference_as_percent_of_the_mean_size": 6.3, "mean_absolute_difference_in_changes_between_members_as_percent_of_their_mean_size": 0.0}, "HSE06 against r²SCAN+rVV10": {"on_each_member's_sign": {"agree": 2, "disagree": 0}, "on_each_pair's_order": {"agree": 1, "disagree": 0}, "mean_difference": 0.08, "mean_absolute_difference_as_percent_of_the_mean_size": 12.6, "mean_absolute_difference_in_changes_between_members_as_percent_of_their_mean_size": 2.8}}}]}